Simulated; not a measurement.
{"formula": "Nb9O21(PO4)", "space_group": "I-4", "property": "surface energy and band edges", "of": {"face": "(1 2 0)", "termination": "O, with O at 0.48 Å, O at 0.83 Å, O at 0.95 Å and O at 1.40 Å beneath it as cut"}, "method": {"name": "r²SCAN on a slab, with HSE06 for the band edges that are marked so", "program": "dft", "known_error": "In our tests on ten faces, ionisation energies were on average 0.4 eV off in HSE06 and 0.8 in r²SCAN, and up to 1.1 and 1.7 too low (MgO), and seven faces' affinities 0.3 and 0.4 eV off on average, and up to 0.9 and 1.2; the surface energy is untested."}, "notes": ["The band edges are the crystal's own, and leave out the face's states in the gap.", "The cut isn't flat, but goes round some atoms.", "The cut breaks 7.5 Nb–O (1.97 to 2.30 Å) and 1.5 P–O (1.54 Å) bonds per nm², for the two new faces together.", "The slab is bare and stoichiometric. A learned potential (PET-OMat) chose its cut and starting positions, from which r²SCAN relaxed it, with its middle held. A reconstruction may have been missed.", "The remaining notes are on the crystal's structure and ground state.", "The gap in r²SCAN is typically 20 to 30% too narrow, by our tests."], "caution": "Some of these results are doubtful; see the notes after them.", "structure": {"cell": {"a": 15.671, "c": 3.823}, "sites": [["Nb", "2a", 0, 0, 0], ["Nb", "8g", 0.1093, 0.2181, -0.0068], ["Nb", "8g", 0.1131, 0.6709, -0.0036], ["P", "2c", 0, 0.5, 0.25], ["O", "2b", 0, 0, 0.5], ["O", "8g", 0.0106, 0.7198, -0.0097], ["O", "8g", 0.0508, 0.4352, 0.469], ["O", "8g", 0.053, 0.116, -0.0023], ["O", "8g", 0.1128, 0.252, 0.4912], ["O", "8g", 0.1554, 0.3553, -0.0095], ["O", "8g", 0.1753, 0.7799, 0.0175]], "relaxed_in": "r²SCAN", "starting_structure": "a measured one from the Crystallography Open Database", "slab": {"atoms": 175, "thickness_A": 17.5, "surface_cell": {"a": 3.82, "b": 35.04, "gamma": 90.0}}}, "values": {"surface_energy_J_per_m2": 1.05, "ionisation_energy_eV": 8.54, "electron_affinity_eV": 5.84, "ionisation_energy_hse06_eV": 9.35, "electron_affinity_hse06_eV": 5.66, "gap_at_face_eV": 1.75, "filled_surface_states_above_valence_top_eV": 0.61, "empty_surface_states_below_conduction_bottom_eV": 0.34, "tensile_surface_stress_averaged_over_directions_N_per_m": 1.0, "outer_atoms_move_out_from_slab_middle_A": {"O": 0.14}}, "ground_state": {"method": "r²SCAN", "program": "dft", "energy_above_hull_meV_per_atom": 0, "magnetic_order": "none"}, "notes_on_the_results": {"notes": ["The surface energy isn't converged with thickness: a thinner slab gives 1.15 J/m².", "Another cut of this face gives 1.2 J/m²."]}, "run_times": {"this_property": ["The learned potential PET-OMat, first guess at the structure, which DFT may not use (35 atoms): 13 s on 4 vCPUs (AMD EPYC).", "The learned potential PET-OMat, screening and relaxations of candidate slabs, 7 runs: from 11 s (at most 128 atoms) to 11 min (at most 128 atoms, 7 faces) on 16 vCPUs, summing to 42 min.", "r²SCAN single point, 24 runs: from 16 s (70 atoms, 4 k-points, cell with vacuum) to 13 min (175 atoms, 25 k-points, cell with vacuum) on 16 vCPUs (AMD EPYC), summing to 81 min.", "r²SCAN single point, 5 runs (35 atoms): from 50 s (32 k-points) to 79 s (48 k-points) on 4 vCPUs (AMD EPYC), summing to 5.3 min.", "r²SCAN single point, 2 runs (210 atoms, 25 k-points, cell with vacuum): 9.8 to 10 min each on 32 vCPUs (AMD EPYC).", "r²SCAN relaxation in a fixed cell, 7 runs (cell with vacuum): from 57 s (70 atoms, 10 k-points, 8 steps) to 15 min (175 atoms, 20 k-points, 11 steps) on 16 vCPUs (AMD EPYC), summing to 32 min.", "r²SCAN single point with band energies, 2 runs (cell with vacuum): 2.7 min (105 atoms, 12 k-points, bands at 21 k-points) and 5.0 min (175 atoms, 6 k-points, bands at 15 k-points) on 16 vCPUs (AMD EPYC).", "r²SCAN single point with band energies (35 atoms, 24 k-points, bands at 1 k-point): 30 s on 4 vCPUs (AMD EPYC).", "HSE06 single point with band energies (35 atoms, 24 k-points, bands at 4 k-points): 96 s on 16 vCPUs (AMD EPYC).", "HSE06 single point, 3 runs (cell with vacuum): from 2.0 min (70 atoms, 4 k-points) to 12 min (105 atoms, 6 k-points) on 16 vCPUs (AMD EPYC), summing to 20 min.", "Together these used 60 vCPU-hours.", "These runs were for 10 cuts of its faces together."]}}